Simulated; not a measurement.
{"formula": "Ag2SO3", "space_group": "P2_1/c", "property": "point defect", "of": {"defect": "Cd on Ag's site", "site": ["Ag", "4e", 0.3652, 0.1129, 0.5641]}, "method": {"name": "r²SCAN supercell at one k-point, searched from several starting structures in PBEsol, corrected for its size, and set against HSE06's band edges", "program": "VASP 6.6.1, with our DFT code for the band edges and the permittivity, and pydefect 0.10.1 for the correction"}, "notes": ["Charges from +1 to −1 were calculated, in a supercell of 96 atoms whose images lie 12.2 Å apart. There, at one mean-value k-point, away from Γ, VASP relaxed twelve defect structures with PBEsol, and then, with r²SCAN, the best at each charge that the defect held. A relaxation stops, often at its first step in the second functional, once it is predicted to gain under 4 meV more in the first or 8 meV in the second, and that gain is counted. One that runs out of steps may have up to 50 meV left. The size correction (after Kumagai and Oba) uses a static permittivity of 8.4 to 11.1 by axis. Of two sites it is on the one that is lowest at a charge of +1, by 0.07 eV in PBEsol. Its other charges were started only there, and on another site its levels may differ.", "The remaining notes are on the crystal's structure and ground state.", "r²SCAN puts Cu's and Ag's filled d levels too high, so such a compound's gap is typically 0.8 to 1.5 eV too narrow, and can close."], "caution": "Some of these results are doubtful; see the notes after them.", "structure": {"cell": {"a": 4.603, "b": 8.01, "c": 10.276, "beta": 111.88}, "sites": [["Ag", "4e", 0.069, 0.0217, 0.2027], ["Ag", "4e", 0.3652, 0.1129, 0.5641], ["S", "4e", 0.313, 0.7076, 0.6201], ["O", "4e", 0.1644, 0.6238, 0.1281], ["O", "4e", 0.3086, 0.6944, 0.4721], ["O", "4e", 0.3462, 0.2196, 0.784]], "relaxed_in": "r²SCAN", "starting_structure": "a measured one from the Crystallography Open Database"}, "values": {"host_band_gap_eV": 3.51, "stable_charges": [1, 0, -1], "transition_levels": [{"charges": "+1/0", "above_valence_band_eV": 2.31, "below_conduction_band_eV": 1.2}, {"charges": "0/-1", "above_valence_band_eV": 2.36, "below_conduction_band_eV": 1.15}], "formation_energy_with_fermi_level_at_valence_band_top_eV": {"+1": 0.14, "0": 2.45, "-1": 4.81}, "formation_energy_with_fermi_level_in_mid_gap_eV": 1.9, "growth_for_these_energies": {"favours_the_defect": "most", "chemical_potentials_from_elements_at_0_K_eV": {"Cd": -2.69, "Ag": -0.22}, "in_equilibrium_with": ["the phases into which the crystal would decompose, in its place", "solid AgS₂ (structure by analogy)", "solid Ag₃SO₄ from our own calculations", "solid Ag₂S₂O₇ from the Materials Project", "solid CdS₂O₇ from the Materials Project"]}, "unpaired_electrons": {"+1": 0, "0": 1, "-1": 0}, "capture_of_a_carrier": {"charge_before": 0, "captures": "hole", "zero_phonon_line_eV": 2.31, "relaxation_energy_eV": 0.75, "mean_phonon_energy_meV": 31, "huang_rhys_factor": 24.4, "classical_barrier_to_nonradiative_capture_eV": 0.81, "emission_peak_if_radiative_eV": 1.56, "emission_width_at_300_K_eV": 0.49}}, "ground_state": {"method": "r²SCAN", "program": "our DFT code", "energy_above_hull_meV_per_atom": 97, "magnetic_order": "none"}, "notes_on_the_results": {"notes": ["Aligned by the mean electrostatic potential, HSE06's valence-band top lies 0.67 eV below r²SCAN's, and its conduction-band bottom 0.31 eV above r²SCAN's, whose gap is 2.54 eV with the supercell's settings. Unless it is said below, a deep level stays put while those edges move, so its depth changes by that edge's shift.", "At a charge of +1, it has 4 O at 2.24 to 2.27 Å, where Ag had 4 O at 2.28 to 2.50 Å. At a charge of 0, with one unpaired electron and 37% of the atoms' spin on one Cd and one Ag, it has 4 O at 2.33 to 2.47 Å and 1 Ag at 2.64 Å, where Ag had 4 O at 2.28 to 2.50 Å and 1 Ag at 2.79 Å. At a charge of −1, it has 4 O at 2.37 to 2.66 Å and 2 Ag at 2.64 to 2.82 Å, where Ag had 4 O at 2.28 to 2.50 Å and 2 Ag at 2.79 to 3.01 Å.", "These energies put the crystal 97 meV per atom above its competing phases of other formulas, so it is taken as level with them, which narrows the chemical potentials' range or fixes them.", "At a charge of 0 the defect can capture a hole from the valence-band top, which frees 2.31 eV. The atoms then move, by 6.6 amu^½ Å in mass-weighted distance, and give 0.75 eV to phonons, so the emission peaks at 1.56 eV. Of that relaxation, 0.21 eV is the correction for the cell's size, mostly for the ions' polarisation beyond it. The motion and its forces are only those within the cell. By the forces that set off that motion, the phonons' mean energy is 31 meV, and so the Huang–Rhys factor is 24. That makes the band 0.36 eV wide at half its height in the cold, and 0.49 eV at 300 K. The two states' parabolas cross 0.81 eV up, which is the classical barrier to capture without light. Any error in HSE06's gap passes into these energies. Stiff modes rule the phonons' mean energy, so the Huang–Rhys factor is a lower bound. The hole is taken from its band's edge, though by this method it first traps itself in this crystal, by perhaps 0.26 eV, which would lower the zero-phonon line by as much. In our tests in GaN, this method's emission peaks were 0.15 to 0.9 eV too low.", "O₂ is taken as no richer than at 1000 K and 1 bar, and all else is at 0 K. No growth is in equilibrium with so unstable a crystal. Its own atoms' chemical potentials are on average 0.10 eV higher than those that are used, and one element's may be many times that, which would shift the formation energies, but not the levels.", "The charge 0 is stable by only 0.02 eV, which is within this method's error, so it may not be stable at all. Only the nearest neighbours are listed, so longer bonds may be left out. HSE06 often makes so wide a gap too narrow, by a few tenths of an eV or, in the widest, by over 2 eV, so levels may lie further from one edge or both than is given, and one just inside the true gap may be missed. The edges' error also passes into the formation energies of charged states, and of those with a shallow or localised carrier."], "on_the_method": {"known_error": "Twenty donors' levels were 0.15 eV from measured ones on average, but the seven deeper than 0.1 eV were 0.4 off and the worst 1.4; formation energies were 0.5 eV off for Schottky and Frenkel pairs, nearly all in halides, and a like calculation of neutral oxygen vacancies was 0.8 eV off."}}, "run_times": {"this_property": ["Our DFT code, r²SCAN single point (24 atoms, 36 k-points): 14 s on 4 vCPUs (AMD EPYC).", "Our DFT code, HSE06 single point with band energies (24 atoms, 45 k-points, bands at 3 k-points): 5.0 min on 16 vCPUs (AMD EPYC).", "Our DFT code, r²SCAN single point with band energies (24 atoms, 64 k-points, bands at 4 k-points): 10 s on 16 vCPUs (AMD EPYC).", "Our DFT code, r²SCAN DFPT Γ-point phonons, permittivity and Born charges with their ground state (24 atoms, 54 k-points, further k-points of its own for the field's response): 6 s on one H100 GPU.", "pydefect, finite-size charge corrections, 13 runs: 2 to 4 s each on 4 vCPUs, summing to 31 s.", "Its runs, timed or not, include those on the perfect crystal, and any on an element, but not those behind its hull of competing phases."]}}